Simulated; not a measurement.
{"formula": "SrIrCuGe2", "space_group": "I-4m2", "property": "orbital make-up of the electronic states", "method": {"name": "r²SCAN, with Löwdin's projections of the states", "program": "our DFT code", "known_error": "In our tests on 61 crystals, our DFT code and VASP agreed within 0.05 eV on a centre and 1 point on a share nine times in ten, but another choice of orbitals often changes a share by 10 to 60% of itself, and typically moves a centre by 0.1 eV, or by 0.3 for an early metal's d and 0.7 for a metal's p."}, "notes": ["Our DFT code projects the states on free atoms' orbitals, made orthogonal by Löwdin's method, and our own script averages over energy, so counts and shares are approximate.", "A shell's centre is the mean energy of the middle 80% of its filled states, over all its element's atoms, and its marks are the means around their 10% and 90% points. Its count includes its share of the bonds, so a formally empty shell has one too.", "Energies are from the Fermi level, and states are counted down to −12 eV, or −17 for Ge 4s and Ge 4p. A shell may have gaps between its marks, so its centre is a mean and needn't be a level. Weight in a distant band can pull a mark far out, and the centre too.", "Densities of states are of both spins, and are converged to about 5%, except beside narrow peaks and in dips. Those at the Fermi level are averaged over about 0.1 eV, so beside a steep edge they take in its tail.", "The rest of the states lies in shells that aren't named, such as most elements' outer s, or in no orbital, as between the atoms. Most metals' empty p shells aren't projected on, so their neighbours' counts and shares take in part of that weight.", "The empty d shell of Sr is projected on for the shares, and not for the counts.", "The d shell of Sr is wide enough to take in part of the neighbours' states, so its weight at the Fermi level can be too high.", "These states are calculated without spin–orbit coupling, which would split Ir 5d."], "values": {"filled_shells": {"Ir 5d": {"electrons_per_atom": 8.2, "centre_eV": -2.98, "lower_mark_eV": -5.2, "upper_mark_eV": -0.9}, "Cu 3d": {"electrons_per_atom": 9.7, "centre_eV": -3.5, "lower_mark_eV": -4.5, "upper_mark_eV": -2.5}, "Ge 4s": {"electrons_per_atom": 1.5, "centre_eV": -9.12, "lower_mark_eV": -10.6, "upper_mark_eV": -3.3}, "Ge 4p": {"electrons_per_atom": 3.2, "centre_eV": -3.46, "lower_mark_eV": -5.9, "upper_mark_eV": -0.7}}, "states_at_the_fermi_level_per_eV_per_atom": 0.46, "mean_states_per_eV_per_atom_in_ranges_from_the_fermi_level": {"−1.5 to 0 eV": 0.51, "−0.3 to 0 eV": 0.46, "0 to 0.3 eV": 0.53, "0 to 1.5 eV": 0.4}, "shares_at_the_fermi_level_percent": {"Ge 4p": 33, "Ir 5d": 30, "Sr 4d": 16, "Cu 3d": 7, "Ge 4s": 4, "the rest": 9}, "states_at_the_fermi_level_per_eV_per_atom_of_its_element": {"Sr 4d": 0.37, "Ir 5d": 0.69, "Cu 3d": 0.16, "Ge 4s": 0.046, "Ge 4p": 0.38}}, "structure": {"cell": {"a": 4.206, "c": 10.722}, "sites": [["Sr", "2a", 0, 0, 0], ["Ir", "2c", 0, 0.5, 0.25], ["Cu", "2d", 0, 0.5, 0.75], ["Ge", "4e", 0, 0, 0.3692]], "relaxed_in": "r²SCAN", "starting_structure": "a calculated one from the Alexandria database"}, "ground_state": {"method": "r²SCAN", "program": "our DFT code", "energy_above_hull_meV_per_atom": 86, "magnetic_order": "none"}, "notes_on_the_results": {"notes": ["Within 1.5 eV of the Fermi level the density of states, per eV and atom and averaged over about 0.1 eV, is highest (0.63) at −0.80 eV. It stays above half of that from −1.58 to +0.93 eV, which reaches beyond those 1.5 eV. Within 1.5 eV of the Fermi level it is lowest (0.24) at the upper end of that range."]}, "run_times": {"this_property": ["Our DFT code, r²SCAN single point with density of states, 2 runs (5 atoms, 9×9×9 k-mesh, 17×17×17 k-mesh for the density of states): 84 s to 1.7 min each on 4 vCPUs (Intel Xeon).", "Of these, the runs added for the analysis of the shells (methods run: r²SCAN) used 6.7 vCPU-minutes.", "Of these, the runs added for the analysis of the Fermi level (methods run: r²SCAN) used 5.6 vCPU-minutes.", "A calculation may also rest on runs that weren't added for it."]}}